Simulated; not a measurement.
{"formula": "LaFe2Al9", "space_group": "I4_1/amd", "property": "magnetic moments under pressure", "method": {"name": "r²SCAN, from cells of slightly less and more volume with the shape and atoms relaxed, at 0 K", "program": "dft", "known_error": "In our tests of r²SCAN on three strongly magnetic metals, the net moment's fall with pressure was within 12% of the measured one in two of them, but three times too small in YFe₂, and in 29 crystals whose d ln m/d ln V was 1 or more, another meta-GGA found no magnetic order in half, and typically differed by a factor of two in the rest."}, "notes": ["The remaining notes are on the crystal's structure and ground state.", "r²SCAN puts the magnetic metals Cr, Fe and Co too low in energy beside many of their compounds, so one that has been made can seem unstable, most of all where that element is among its competing phases.", "A non-collinear magnetic order, of which none was calculated, may be lower.", "r²SCAN can give a metal moments that are too large, or that the real one lacks, and can choose the wrong order."], "caution": "The crystal's structure or ground state is in some doubt; see the notes after the results.", "values": {"log_moment_slope_with_log_volume": 5.38, "hydrostatic_bulk_modulus_GPa": 86.5}, "structure": {"origin_choice": 2, "cell": {"a": 10.631, "c": 6.886}, "sites": [["La", "4a", 0, 0.75, 0.125], ["Fe", "8d", 0, 0, 0.5], ["Al", "4b", 0, 0.25, 0.375], ["Al", "32i", 0.1234, 0.0509, 0.1957]], "relaxed_in": "r²SCAN", "starting_structure": "a calculated one from the Alexandria database"}, "ground_state": {"method": "r²SCAN", "program": "dft", "energy_above_hull_meV_per_atom": 28, "magnetic_order": "antiferromagnetic"}, "notes_on_the_results": {"notes": ["With 2% less and more volume (steps of 0.02 in ln V), and the shape and atoms relaxed, in the same magnetic order, the pressure changes by +1.79 and −1.66 GPa, which is a bulk modulus of 86.5 GPa. Each 1% of volume changes a by 0.30% and c by 0.39%.", "The integral of the spin density's size, which is 0.34 μB per atom, changes by −11.79% when squeezed and by +9.73% when stretched, so d ln m/d ln V is 5.38.", "The remaining notes are on the crystal's structure and ground state.", "In its magnetic order, a distortion shifts atoms by up to 0.01 Å, which is averaged out in the structure that is given."]}, "run_times": {"this_property": ["r²SCAN relaxation in a fixed cell, 7 runs (48 atoms, 175 k-points, spin-polarised): from 79 s (3 steps) to 3.8 min (4 steps) on 16 vCPUs, summing to 17 min."]}}